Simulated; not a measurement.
{"formula": "KMgP", "space_group": "P4/nmm", "property": "Seebeck coefficient against doping and temperature", "of": {"carriers": "holes"}, "method": {"name": "Boltzmann equation at a constant relaxation time, on HSE06's bands with spin–orbit coupling, as our own script fitted them to its levels and r²SCAN's", "program": "The DFT code and BoltzTraP2 26.3.1", "known_error": "In our only tests with gaps over 1 eV in r²SCAN, on three oxides and TiCoSb, whose gaps reach 2.2 eV, it fell short of all 14 measured coefficients, typically by a third."}, "notes": ["BoltzTraP2 interpolated the bands from 231 k-points that symmetry leaves distinct, and misses further points near the edges by about 1 meV.", "Each mass is that of one parabolic band with as many holes and the same conductivity or Seebeck coefficient.", "While one sign of carrier conducts, the coefficient depends on how the relaxation time changes with energy, and not on its length. The second set of values has scattering in proportion to the density of states, which in doped crystals missed measurements by more, nearly always falling short, and sometimes had the wrong sign.", "Doping only moves the Fermi level in the static crystal's bands, which is crude at 10²¹ per cm³. Phonon drag and polarons are left out, and whether the crystal can be so doped or so heated isn't calculated.", "The remaining notes are on the crystal's structure and ground state.", "The gap in r²SCAN is typically 20 to 30% too narrow, by our tests."], "caution": "Some of these results are doubtful; see the notes after them.", "structure": {"origin_choice": 2, "cell": {"a": 4.448, "c": 7.562}, "sites": [["K", "2c", 0.25, 0.25, 0.3602], ["Mg", "2a", 0.75, 0.25, 0], ["P", "2c", 0.25, 0.25, 0.8151]], "relaxed_in": "r²SCAN", "starting_structure": "a calculated one from the Materials Project"}, "values": {"net_doping_per_cm3": [1e+18, 1e+19, 1e+20, 1e+21], "seebeck_coefficient_microvolt_per_K": {"300 K": [635, 438, 249, 88], "600 K": [728, 530, 334, 150], "900 K": [780, 582, 384, 195]}, "seebeck_coefficient_with_scattering_by_density_of_states_microvolt_per_K": {"300 K": [538, 343, 175, 41], "600 K": [655, 458, 264, 91], "900 K": [716, 518, 322, 139]}, "seebeck_coefficient_by_axis_microvolt_per_K": {"a": {"300 K": [636, 439, 250, 87], "600 K": [727, 529, 332, 148], "900 K": [779, 580, 383, 193]}, "c": {"300 K": [593, 397, 219, 158], "600 K": [768, 570, 378, 203], "900 K": [824, 626, 428, 234]}}, "conductivity_over_relaxation_time_1e18_per_ohm_m_s": {"300 K": [0.028, 0.28, 2.8, 27], "600 K": [0.025, 0.25, 2.5, 23], "900 K": [0.021, 0.21, 2.1, 20]}, "conductivity_over_relaxation_time_by_axis_1e18_per_ohm_m_s": {"a": {"300 K": [0.041, 0.41, 4.1, 40], "600 K": [0.037, 0.37, 3.7, 33], "900 K": [0.031, 0.31, 3.1, 28]}, "c": {"300 K": [0.0021, 0.02, 0.18, 1.7], "600 K": [0.0019, 0.019, 0.19, 2.1], "900 K": [0.002, 0.02, 0.2, 2.1]}}, "fermi_level_below_the_valence_band_top_eV": {"300 K": [-0.11, -0.05, 0.01, 0.12], "600 K": [-0.3, -0.18, -0.06, 0.1], "900 K": [-0.51, -0.33, -0.15, 0.05]}, "conductivity_mass_in_electron_masses": {"300 K": [1.0, 1.0, 1.0, 1.0], "600 K": [1.1, 1.1, 1.1, 1.2], "900 K": [1.3, 1.3, 1.3, 1.4]}, "seebeck_mass_in_electron_masses": {"300 K": [3.0, 3.0, 3.1, 3.1], "600 K": [3.1, 3.1, 3.1, 3.0], "900 K": [3.1, 3.1, 3.1, 3.1]}, "highest_power_factor_over_relaxation_time_1e10_W_per_m_K2_s": {"300 K": 24, "600 K": 51, "900 K": 74}, "doping_at_that_power_factor_per_cm3": {"300 K": 5e+20, "600 K": 8e+20, "900 K": 1e+21}, "seebeck_coefficient_at_that_power_factor_microvolt_per_K": {"300 K": 136, "600 K": 164, "900 K": 195}, "gap_of_these_bands_eV": 2.48}, "ground_state": {"method": "r²SCAN", "program": "dft", "energy_above_hull_meV_per_atom": 0, "magnetic_order": "none"}, "notes_on_the_results": {"notes": ["The bands are r²SCAN's, corrected by a fit to HSE06's own levels at 46 k-points. Near the edges the fit misses a point that is left out of it by about 4 meV, on average.", "The bands have a gap of 2.48 eV, against a gap of 2.29 eV in r²SCAN with spin–orbit coupling.", "Within 0.3 eV of their top, the valence bands have maxima at Z (one valley), at Z (one valley, 0.04 eV lower), at a point near k = (0.17, 0.17, 0) (4 valleys, 0.12 eV lower) and at a point near k = (0.24, 0.01, 0.06) (4 valleys, 0.25 eV lower). Here k is in the reciprocal axes of the conventional cell. Valleys with a barrier of under 15 meV between them count as one.", "The values without an axis are for grains of all orientations side by side. It can conduct under 5% as well along c as it does at best, so the coefficient there is of little use.", "The highest power factor is sought among the dopings of 10¹⁷ to 10²¹ per cm³ that give the coefficient the carriers' own sign, and leave the Fermi level within 0.5 eV of the gap. At 900 K it is still rising at one of those limits."]}, "run_times": {"this_property": ["r²SCAN+SOC single point with band energies, 3 runs (6 atoms, 75 k-points): from 7 s (bands at 40 k-points) to 12 s (bands at 106 k-points) on 16 vCPUs (AMD EPYC), summing to 30 s.", "r²SCAN+SOC single point with band energies (6 atoms, 75 k-points, bands at 12 k-points): 8 s on 4 vCPUs (AMD EPYC).", "Gaussian-process model of a hybrid's correction to the bands, 3 runs: 1 to 2 s each on 4 vCPUs, summing to 4 s.", "HSE06+SOC single point with band energies, 2 runs (6 atoms, 75 k-points, light settings): 35 s (bands at 19 k-points) and 41 s (bands at 15 k-points) on 16 vCPUs (AMD EPYC).", "BoltzTraP2, band interpolation and Boltzmann transport (6 atoms, 7 bands, 231 irreducible k-points): 5 s on 4 vCPUs (Intel Xeon).", "BoltzTraP2, band interpolation and search for valleys (6 atoms, 7 bands, 231 irreducible k-points): 3 s on 4 vCPUs (Intel Xeon).", "Together these used 30 vCPU-minutes."]}}